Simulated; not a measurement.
{"formula": "LuBi2O4I", "space_group": "P4/mmm", "property": "relaxed structure and formation energy", "method": {"name": "r²SCAN", "program": "dft", "known_error": "On oxides and halides in our tests, it missed measured formation enthalpies by 0.07 eV per atom and volumes by 1% on average. Its competing phases and elements may have used one too. Put on one zero, their energies agreed within 0.13 meV per atom in nine of ten, but about one magnetic run in fifty ended in another state."}, "notes": ["A learned potential took the relaxation's first steps, and DFT finished it. No distortion of lower symmetry was looked for, except any that an order of spins or orbitals brings, so the crystal may be unstable against one.", "The values with spin–orbit coupling rest on a further run, with no atom moved. All the others leave it out. In our tests on four compounds of Pb, formation energies lay 0.12 eV per atom below measured enthalpies on average without the coupling, and 0.03 below with it.", "The hull is built from a list of measured and predicted phases of these elements, in the same method. Most of those were relaxed by a learned potential and then loosely by DFT, which in a few left the potential's cell as it was.", "Without spin–orbit coupling, which lowers free atoms of Tl, Pb, Bi and Po, the cohesive energy is too high.", "Our list of phases has no other structure of this formula, so none was compared.", "The gap in r²SCAN is typically 20 to 30% too narrow, by our tests.", "With spin–orbit coupling a gap in r²SCAN is usually too narrow, so it needn't be nearer the real one than the gap without."], "values": {"formation_energy_eV_per_atom": -2.061, "energy_above_hull_meV_per_atom": 0, "cohesive_energy_eV_per_atom": 4.75, "band_gap_eV": 1.81, "gap_is_direct": false, "least_direct_gap_eV": 2.3, "density_g_per_cm3": 8.95, "volume_Å3_per_atom": 18.18, "magnetic_order": "none", "formation_energy_with_spin_orbit_eV_per_atom": -1.947, "band_gap_with_spin_orbit_eV": 1.38, "least_direct_gap_with_spin_orbit_eV": 1.61, "dimensions_of_bonding": 3, "is_polar": false, "nearest_neighbours_Å": {"Bi–O": 2.23, "Lu–O": 2.36, "Bi–I": 3.64}, "neighbours": {"Lu": "8 O at 2.36 Å [LuO₈ cube]", "Bi": "4 O at 2.23 Å and 4 I at 3.64 Å", "O": "2 Bi at 2.23 Å and 2 Lu at 2.36 Å", "I": "8 Bi at 3.64 Å"}, "shortest_distances_of_other_pairs_Å": {"Lu–Bi": 3.67, "Lu–Lu": 3.88, "Bi–Bi": 3.88}, "lowest_mixture_of_other_formulas": [{"formula": "Bi4O5I2", "space_group": "P2_1", "share_of_atoms": 0.688, "formation_energy_eV_per_atom": -1.2, "structure_is_from": "the Materials Project"}, {"formula": "Lu2O3", "space_group": "Ia-3", "share_of_atoms": 0.312, "formation_energy_eV_per_atom": -3.86, "structure_is_from": "the Materials Project"}], "energy_above_that_mixture_meV_per_atom": -30}, "measured": ["Measured at an unlisted temperature: a = 3.872 Å and c = 9.546 Å (Schmidt et al., Zeitschrift für anorganische und allgemeine Chemie 626, 125, 2000; COD 1526557). The relaxed volume is 1.6% larger. In the measured cell, the relaxed fractional coordinates put every atom within 0.05 Å of its measured place.", "Measured: volume 17.89 Å³/atom (diffraction)."], "structure": {"cell": {"a": 3.879, "c": 9.668}, "sites": [["Lu", "1a", 0, 0, 0], ["Bi", "2h", 0.5, 0.5, 0.2528], ["O", "4i", 0, 0.5, 0.1384], ["I", "1b", 0, 0, 0.5]], "relaxed_in": "r²SCAN", "before_relaxation": {"source": "a measured one from the Crystallography Open Database", "space_group": "P4/mmm", "cell": {"a": 3.872, "c": 9.546}, "sites": [["Lu", "1a", 0, 0, 0], ["Bi", "2h", 0.5, 0.5, 0.2572], ["O", "4i", 0, 0.5, 0.14], ["I", "1b", 0, 0, 0.5]]}}, "notes_on_the_results": {"notes": ["Through its 8 O, Lu shares edges with 4 Lu and 8 Bi. Through its 4 O and 4 I, Bi shares faces with 5 Bi, edges with 4 Lu and 4 Bi, and corners with 8 Bi.", "The formation energy is relative to hcp Lu (ferromagnetic in r²SCAN, unlike the real metal; the moments lower that metal by about 25 meV per Lu atom), rhombohedral Bi, O₂ molecules and solid I₂.", "The relaxed crystal is itself among the listed phases, one from the Materials Project, and the Materials Project or the COD lists a sample in its space group.", "No moments survive from a start with parallel spins.", "The band gap is indirect, from X to Γ. The least direct gap lies at Γ."]}, "run_times": {"relaxation_and_ground_state": ["r²SCAN single point, 2 runs (8 atoms): 6 s (36 k-points) and 8 s (72 k-points, spin-polarised) on 4 vCPUs (AMD EPYC).", "r²SCAN relaxation, 2 runs (8 atoms): 13 s (72 k-points, 7 steps) and 15 s (256 k-points, 4 steps) on 4 vCPUs (AMD EPYC).", "r²SCAN single point with band energies, 2 runs (8 atoms, 72 k-points): 7 s (bands at 14 k-points) and 13 s (bands at 63 k-points) on 4 vCPUs (AMD EPYC).", "r²SCAN+SOC single point with band energies (8 atoms, 36 k-points, bands at 12 k-points): 12 s on 4 vCPUs (AMD EPYC).", "r²SCAN+SOC single point with band energies (8 atoms, 36 k-points, with a search for the band edges over many further k-points): 8 s on 16 vCPUs (AMD EPYC).", "Together these used 7.1 vCPU-minutes."]}}